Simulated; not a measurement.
{"formula": "Li4GeS4", "space_group": "Pnma", "property": "an insulator's optical gap, which is its quasiparticle gap less the exciton's binding", "method": {"name": "G₀W₀ with the Bethe–Salpeter equation, starting from the crystal as relaxed in r²SCAN", "program": "dft", "as_run": ["Optical gap by G₀W₀ and the Bethe–Salpeter equation, in the DFT code, from r²SCAN's states on its structure from r²SCAN. Spin–orbit coupling, phonons and the ions' screening are left out."], "by_quantity": ["optical gap: G₀W₀ and the Bethe–Salpeter equation, for the lowest exciton, which may be dark or indirect; estimated for the indirect exciton, with the direct one at 4.13 eV"], "in_general": "The lowest singlet exciton's binding energy is taken off G₀W₀'s gap from r²SCAN, which copper can make 1 eV too low. Spin–orbit coupling, phonons and the ions' screening are left out. The result missed 45 measured optical gaps above 3 eV by 0.4 eV on average, against HSE06's 0.8. It was 0.3 eV too high in d⁰ and f⁰ oxides under 5 eV, probably partly because our basis is incomplete, and averaged 0.3 too low above 5 eV. The DFT code calculates the quasiparticle levels and solves the equation. Our own scripts extrapolate both in k-points and basis, subtract the binding from the gap, and use the Wannier–Mott formula for an exciton that is too wide.", "caveats": ["No parameter was fitted to measurement, but r²SCAN is G₀W₀'s usual start here because it came nearest to measured gaps in tests, which may have included this crystal."]}, "notes": ["Optical gap by G₀W₀ and the Bethe–Salpeter equation, in the DFT code, from r²SCAN's states on its structure from r²SCAN. Spin–orbit coupling, phonons and the ions' screening are left out."], "values": {"optical_gap_by_G₀W₀_and_the_Bethe–Salpeter_equation_in_eV": "4.06 (estimated for the indirect exciton, with the direct one at 4.13 eV)", "energy_of_the_lowest_direct_exciton_by_G₀W₀_and_the_Bethe–Salpeter_equation_in_eV": 4.13, "excess_of_the_least_direct_gap_over_the_band_gap_by_G₀W₀_before_the_exciton_in_eV": 0.07, "binding_energy_of_the_exciton_that_the_optical_gap_counts_in_eV": 0.5, "band_gap_by_G₀W₀_before_the_exciton_in_eV": 4.56, "is_found_to_have_a_dark_or_weak_lowest_exciton_with_no_bright_line_within_0.4_eV_(counted_as_no_if_its_brightness_isn't_calculated)": false}, "structure": {"cell": {"a": 14.056, "b": 7.744, "c": 6.172}, "sites": [["Li", "4a", 0, 0, 0], ["Li", "4c", 0.0874, 0.25, 0.3724], ["Li", "8d", 0.1778, 0.5012, 0.8135], ["Ge", "4c", 0.4112, 0.25, 0.851], ["S", "4c", 0.0621, 0.25, 0.7684], ["S", "4c", 0.414, 0.25, 0.2091], ["S", "8d", 0.1563, 0.5141, 0.2186]], "relaxed_in": "r²SCAN", "starting_structure": "a measured one from the Crystallography Open Database"}, "notes_on_the_results": {"notes": ["Band gap by G₀W₀: 4.56 eV, indirect, from Γ to a point near k = (0, 0, 0.33). The least direct gap is 4.63 eV, at Γ. Here k is in the reciprocal axes of the conventional cell.", "On r²SCAN's bands, all moved by one shift, the equation binds the lowest singlet exciton by 0.65 eV below the least direct gap, with an electronic permittivity of 3.65 in the random-phase approximation, after numerical corrections to the 0.63 and 0.62 eV that meshes of 24 and 40 k-points give. On G₀W₀'s own levels, by a run on a coarse mesh, that becomes 0.50 eV.", "The lowest singlet is dark, with an oscillator strength under 0.0001 per nm³. It sets the optical gap all the same, since it can still absorb a little, by itself or with a phonon. The first bright line lies about 240 meV above it.", "Optical gap: 4.06 eV, with a numerical error of about 0.06 eV. That is an estimate of the indirect exciton's energy. Only the direct exciton is calculated, which lies at 4.13 eV, and the indirect one is taken to be bound as strongly. A compact exciton gains less from an indirect gap, so the real edge may lie somewhat higher. Light makes an indirect exciton only with a phonon, so absorption begins weakly."], "on_the_method": {"caveats": ["Optical gap: 4.06 eV, with a numerical error of about 0.06 eV. That is an estimate of the indirect exciton's energy."], "uncertainty_of_the_calculation": {"optical gap": "0.06 eV"}}}, "run_times": {"this_calculation": ["G₀W₀@r²SCAN quasiparticle energies with their ground state, 3 runs (36 atoms): from 23 s (4 k-points, 1,625 bands, 100 eV screening cutoff) to 2.2 min (2 k-points, 3,333 bands, 165 eV screening cutoff) on 16 vCPUs (AMD EPYC), summing to 3.3 min.", "G₀W₀@r²SCAN quasiparticle energies with their ground state, 2 runs (36 atoms, 2 k-points): 46 s (1,625 bands, 100 eV screening cutoff) and 2.0 min (1,741 bands, 105 eV screening cutoff) on 4 vCPUs (AMD EPYC).", "G₀W₀@r²SCAN quasiparticle energies with their ground state (36 atoms, 2 k-points, 6,495 bands, 260 eV screening cutoff): 5.8 min on 60 vCPUs (AMD EPYC).", "r²SCAN single point with band energies (36 atoms, 18 k-points, bands at 2 k-points): 12 s on 4 vCPUs (AMD EPYC).", "r²SCAN single point with band energies, 2 runs (36 atoms, 60 k-points): 8 s (bands at 9 k-points) and 52 s (bands at 53 k-points) on 16 vCPUs.", "r²SCAN DFPT permittivity and Born charges with their ground state (36 atoms, 16 k-points, 72-point k-mesh for the field's response in a reduced basis): 4.0 min on 16 vCPUs (AMD EPYC).", "BSE@r²SCAN singlet and triplet excitons with their ground state and RPA screening, 5 runs (36 atoms): from 49 s (8 k-points, 32 valence and 8 conduction bands, 539 empty bands in the screening, 50 eV screening cutoff) to 9.4 min (8 k-points, 48 valence and 45 conduction bands, 1,760 empty bands in the screening, 110 eV screening cutoff) on 16 vCPUs, summing to 22 min.", "BSE@G₀W₀@r²SCAN singlet exciton with its quasiparticle energies and ground state (36 atoms, 24 k-points, 32 valence and 8 conduction bands, 1,525 empty bands in the screening, 100 eV screening cutoff): 46 min on 16 vCPUs (AMD EPYC).", "Together these used 27 vCPU-hours."]}}